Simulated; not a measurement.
{"formula": "SrCrAmNbO6", "space_group": "F-43m", "property": "band gap", "method": {"name": "HSE06, without phonons or spin–orbit coupling", "program": "our DFT code", "known_error": "We have no test on such magnets, and in our tests on four magnetic dioxides of actinides HSE06 missed the measured gap by 0.3 eV on average."}, "notes": ["With americium this gap may depend on the code: in our one test, of its diiodide, VASP's was 0.4 eV narrower than our DFT code's.", "HSE06 can hold up moments and open a false gap in a compound that is really a metal, as many with one d electron or a mixed valence are.", "HSE06 with spin–orbit coupling isn't set up here for magnets.", "Spin–orbit coupling, which is left out, splits a partly filled f shell, and may change this gap markedly.", "The remaining notes are on the crystal's structure and ground state.", "Nearly all the compounds of Am from which the hull is built are copies of like elements' compounds, so a missing competing phase is likelier than usual.", "A partly filled 5f shell has several states in r²SCAN, and a calculation can end in one that is up to 0.1 eV per atom above the lowest, with another gap and another ranking of the magnetic orders. In our tests against measurement, r²SCAN bound trivalent americium too weakly, by about 0.8 eV for each Am atom, and tetravalent by 0.4. So it can make americium divalent where it really isn't.", "The ground state's moments on americium are the spins alone, without the orbital moments that spin–orbit coupling brings. In trivalent americium, the usual kind, the orbital moment cancels the spin, so americium may really have no moment.", "r²SCAN puts the filled 5f levels of americium too high and the empty ones too low, which can close a gap, and then makes its magnetic order unreliable.", "r²SCAN+U can choose the wrong magnetic order, or give one to a crystal that really has none."], "caution": "The crystal's structure or ground state is in some doubt; see the notes after the results.", "structure": {"cell": {"a": 7.897}, "sites": [["Sr", "4a", 0, 0, 0], ["Cr", "4c", 0.25, 0.25, 0.25], ["Am", "4b", 0.5, 0.5, 0.5], ["Nb", "4d", 0.75, 0.75, 0.75], ["O", "24g", 0.001, 0.25, 0.25]], "relaxed_in": "r²SCAN+U (U = 1 eV on Cr)", "starting_structure": "a guess, made by putting other elements into another crystal's structure, with its cell estimated from like compounds, by learned potentials and a fit to DFT's volumes"}, "values": {"band_gap_eV": 0.51, "gap_type": "direct", "valence_top_at": "Γ", "conduction_bottom_at": "Γ", "least_direct_gap_eV": 0.51, "band_gap_with_spin_orbit_eV": null, "sizes_of_the_largest_moments_within_atomic_spheres_μB": {"Am": 6.45, "Cr": 2.37}}, "ground_state": {"method": "r²SCAN+U", "program": "our DFT code", "energy_above_hull_meV_per_atom": 21, "band_gap_eV": 0.0, "band_gap_with_spin_orbit_eV": 0.0, "magnetic_order": "ferrimagnetic"}, "notes_on_the_results": {"notes": ["Both edges belong to the majority spin.", "The structure was relaxed as a metal's, since r²SCAN+U leaves it no gap.", "The remaining notes are on the crystal's structure and ground state.", "The lowest calculated mixture of competing phases rests on the fitted energy of Cr, with which that metal's compounds are usually off by 0.1 eV for each of its atoms, and seldom by over 0.3. Alloys and other metal-rich compounds of Cr are left out in r²SCAN+U, and one of them might lower the mixture.", "The crystal comes out as a metal with its U, which suits insulators: a U favours moments, and an order of charges or orbitals that would open a gap can be missed.", "Spin–orbit coupling takes the ground state's density of states at the Fermi level from 0.08 to 0.31 per eV per atom."]}, "run_times": {"this_property": ["Our DFT code, HSE06 single point with band energies, 2 runs (10 atoms, 5×5×5 k-mesh, spin-polarised): 70 s (bands at 2 k-points) and 2.5 min (bands at 6 k-points) on 16 vCPUs (Intel Xeon).", "Our DFT code, PBEsol+U single point (10 atoms, 3×3×3 k-mesh, spin-polarised): 10 s on 4 vCPUs (Intel Xeon).", "Our DFT code, HSE06 single point (10 atoms, 5×5×5 k-mesh, spin-polarised): 34 s on 16 vCPUs (Intel Xeon).", "Together these used 69 vCPU-minutes."]}}